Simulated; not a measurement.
{"formula": "Fe3PdPt6", "space_group": "P2_1/m", "property": "electric field gradients and quadrupole couplings", "method": {"name": "r²SCAN", "program": "our DFT code", "known_error": "These runs use our DFT code's usual PAW data, as the ground state did."}, "notes": ["The gradients are for atoms at rest. Vzz is the tensor's principal value of largest size. A coupling is the size of eQVzz/h, for the isotope's tabulated quadrupole moment Q (Stone, IAEA, INDC(NDS)-0833, 2021). A site's number counts its element's sites in the structure's order.", "Spin–orbit coupling is left out, which can move the gradients at and beside Pt. In our tests it moved some heavy elements' by next to nothing, and Bi's in Bi₂Se₃ by over half.", "The gradients are those of the magnetic state, whose order, uneven filling of the orbitals or slight distortion can give a site a gradient or an asymmetry that the structure's symmetry forbids. Where it makes a site's atoms differ, the largest is given. An NQR line leaves out the hyperfine field of that order, which would split it.", "The remaining notes are on the crystal's structure and ground state.", "r²SCAN puts the magnetic metals Cr, Fe and Co too low in energy beside many of their compounds, so one that has been made can seem unstable, most of all where that element is among its competing phases.", "r²SCAN can give a metal moments that are too large, or that the real one lacks, and can choose the wrong order."], "caution": "Some of these results are doubtful; see the notes after them.", "values": {"sites": {"Fe1": {"Vzz_1e21_V_per_m2": 1.96, "asymmetry": 0.3}, "Fe2": {"Vzz_1e21_V_per_m2": 1.19, "asymmetry": 0.14}, "Fe3": {"Vzz_1e21_V_per_m2": 3.16, "asymmetry": 0.15}, "Pd": {"Vzz_1e21_V_per_m2": -0.69, "asymmetry": 0.76, "isotope": "105Pd", "quadrupole_coupling_size_MHz": 11.0, "highest_NQR_line_MHz": 3.02}, "Pt1": {"Vzz_1e21_V_per_m2": 5.24, "asymmetry": 0.76, "Vzz_axis": "at 52° to its shortest bond (to Fe)"}, "Pt2": {"Vzz_1e21_V_per_m2": 5.88, "asymmetry": 0.27, "Vzz_axis": "at 51° to its shortest bond (to Fe)"}, "Pt3": {"Vzz_1e21_V_per_m2": 4.74, "asymmetry": 0.25, "Vzz_axis": "along a"}, "Pt4": {"Vzz_1e21_V_per_m2": -2.36, "asymmetry": 0.25, "Vzz_axis": "at 21° to its shortest bond (to Pt)"}, "Pt5": {"Vzz_1e21_V_per_m2": 5.31, "asymmetry": 0.1, "Vzz_axis": "at 48° to its shortest bond (to Fe)"}, "Pt6": {"Vzz_1e21_V_per_m2": 8.16, "asymmetry": 0.41, "Vzz_axis": "at 46° to its shortest bond (to Fe)"}}}, "structure": {"cell": {"a": 8.625, "b": 3.86, "c": 8.696, "beta": 90.41}, "sites": [["Fe", "2e", 0.0509, 0.25, 0.3998], ["Fe", "2e", 0.2488, 0.25, 0.9944], ["Fe", "2e", 0.8523, 0.25, 0.7986], ["Pd", "2e", 0.4509, 0.25, 0.6001], ["Pt", "2e", 0.1368, 0.25, 0.6967], ["Pt", "2e", 0.3345, 0.25, 0.2919], ["Pt", "2e", 0.5609, 0.25, 0.9026], ["Pt", "2e", 0.6545, 0.25, 0.1969], ["Pt", "2e", 0.7637, 0.25, 0.5044], ["Pt", "2e", 0.9567, 0.25, 0.1004]], "relaxed_in": "r²SCAN", "starting_structure": "a calculated one from the Alexandria database"}, "ground_state": {"method": "r²SCAN", "program": "our DFT code", "energy_above_hull_meV_per_atom": 20, "magnetic_order": "ferromagnetic"}, "notes_on_the_results": {"notes": ["By Löwdin's projections in our DFT code, Pt2's d orbitals hold 9.03 electrons, and dxy + dx²−y² − (dxz + dyz)/2 − dz² is −0.05, with z along the axis of Vzz; Pt5's d orbitals hold 9.04 electrons, and dxy + dx²−y² − (dxz + dyz)/2 − dz² is −0.04, with z along the axis of Vzz; Pt6's d orbitals hold 9.05 electrons, and dxy + dx²−y² − (dxz + dyz)/2 − dz² is −0.07, with z along the axis of Vzz. These counts move charge from anions to cations, so they compare only between sites with like neighbours, and to about 0.03 electron. A positive imbalance makes Vzz more positive, but uneven p orbitals, which aren't counted, often outweigh it.", "The gradient at Pd, Pt1, Pt2, Pt3, Pt4, Pt5 and Pt6 is what is left of large parts that cancel. In our repeats of gradients over 0.3 × 10²¹ V/m² that passed our other checks, our DFT code's and VASP's sizes differed by over a quarter at 3 of 36 sites of Pd.", "At Fe1, Fe2, Fe3 and Pd, a coarser mesh of k-points may change the gradient by up to a quarter, or by 0.04 × 10²¹ V/m² where it is small.", "We haven't compared a gradient at Pt1, Pt2, Pt3, Pt4, Pt5 and Pt6 with measurement, so the known error doesn't cover it."]}, "run_times": {"this_property": ["Our DFT code, r²SCAN single point with electric field gradients (20 atoms, 640 k-points, spin-polarised): 7.0 min on 16 vCPUs (Intel Xeon).", "Our DFT code, r²SCAN single point with electric field gradients on a coarser k-mesh as a check (20 atoms, 288 k-points, spin-polarised): 2.0 min on 16 vCPUs (Intel Xeon).", "Our DFT code, r²SCAN single point (20 atoms, 288 k-points, spin-polarised): 3.8 min on 16 vCPUs (Intel Xeon).", "Together these used 3.4 vCPU-hours."]}}